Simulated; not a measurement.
{"film": "amorphous In–Zn oxide (In:Zn = 5:1)", "defect": "a doubly ionised oxygen vacancy", "series": "Oxygen vacancies in whole cells of amorphous In–Ga–Zn oxides, from film to film", "method": "Plane-wave PAW DFT in our DFT code, at the one k-point (¼, ¼, ¼) and at the film's own fixed lattice. r²SCAN found the structures, with the middle of a smooth cutoff at 330 eV in the searches and then at 540 eV. HSE06, DD-PBE0 and HISS are single points at those structures, at 510 eV. DD-PBE0 has 1/ε∞ = 0.244 of exact exchange, by the film's calculated ε∞, and HISS is a double range-separated hybrid. An even number of electrons was relaxed without spin, and then tested for a lower magnetic state in r²SCAN, but not in the hybrids. \"HSE06, relaxed\" has each structure converged again in HSE06. The search alone was at the k-point (½, ½, ½). A site is named by the metals about its O in the perfect film. A vacancy's site is the O's place that is left over when all O are matched to those by the least movement. The vacancy was relaxed at every O, and again with each near O halfway into it. Further starts came from a learned potential, which relaxed nine hard shakes at every O, and annealed the 16 lowest sites for 16 ps at up to 900 K. The neutral vacancy was relaxed at every O and about the lowest ionised forms, with metals drawn together, but had no anneal of its own, which may raise the level. A neutral form counts only if it keeps its electrons, though one that gives them to the conduction band may lie lower. A minimum or a hop wasn't kept if its atoms that move over 0.5 Å (16 or more, for a neutral form) form a chain across the cell, and so join their own images. A glass can relax for good when it's disturbed. So at low or limiting minima the defect was undone and the film relaxed, and any gain of over 0.05 eV was added back there, and at each minimum that is nearer to that film than to the first. That test can miss a gain, so a low site may still owe some of its depth to one. It can also find a gain that a form hadn't taken, which puts that form too high. A vacancy's O was put back in its own place and in other holes, 24 of them for the lowest sites. A minimum's chain across the cell was counted from the first film. But once the search had ended, up to two refused minima of charge +2 were tested further, if they lay over 0.05 eV under the lowest and had no chain as counted from a film that had relaxed for good. Each was kept if it stayed that low after more tests for a gain, and also after allowing for its change against plain vacancies in a cell four times as large. A gain that those tests found was also added back at any kept minimum that is nearer to its film than to every earlier one. The table's energies are r²SCAN single points at 540 eV on the search's structures. An O's lowest minimum may also be one that the search for hops came upon, and the low sites were searched hardest. The cell's lowest were relaxed again at 540 eV. A linear fit of ours, of the hybrids' energies to interatomic distances, then picked any further minima of charge +2 that a hybrid might put under the lowest, and up to three of those were converged too. One was passed over if it lay in another relaxed film, or if its own or a neighbour's undoing showed a gain in r²SCAN, or by that fit one of over half its depth in a hybrid. No value is the fit's. A formation energy has the Fermi level at the same method's conduction edge, with the atoms at rest, counts O from ½O₂ and H from ½H₂, and has Kumagai and Oba's correction for a charge's images, as the mean over the cell's converged structures at that charge. The level is the Fermi level at which the lowest forms that were found at the two charges tie, wherever they lie in the cell. It's counted from that edge, so one in the gap is negative. Lengths, charges and harmonic wavenumbers are r²SCAN's. In, Ga and Zn count as bonded to O within 2.65, 2.35 and 2.5 Å, and to H within 2.45, 2.2 and 2.25. A bond to O is broken or made if it passes that by 0.15 Å on both sides.", "film's_making": "The film is modelled by 7 cubic, periodic and stoichiometric cells of 174 atoms, with no surface and no hydrogen of their own. A learned potential cooled each from a melt, at 30 K/ps from 1,900 to 700 K, at no pressure. Most compositions were cooled more slowly, but those like this one then tend to crystallise. 1 more of this film's cells was dropped for beginning to crystallise. r²SCAN relaxed the cells to zero pressure, though a cube keeps a shear stress of about 1 GPa, and aged them: it put a vacancy (neutral, and +2) or a proton at each O, or a hydride beside each metal atom, relaxed, undid that and relaxed again, and kept any form that was over 0.04 eV lower with no O–O or metal–metal bond. A wider search can still find lower ones. A sputtered or ALD film isn't made so, and its structure may differ.", "known_errors": "In six cells of different compositions, r²SCAN's search for the ionised vacancy went on with more starts at every O, about 65% more hops and a longer anneal at 1,000 K, which lowered the lowest site in two, by 0.05 and 0.15 eV (2 and 10% of the long-range barrier). None of those cells was of lowered density. A minimum that is nearer to several relaxed films than to the first takes the greatest of their gains, which may be too much. At the search's own sites every method takes r²SCAN's gain, which the lowest has in about a third of the cells. Some of a site's depth in a hybrid may be a gain of the film's that r²SCAN lacks. The remaining tests were of defects at single sites in such films. Forms in five compositions were relaxed again in cells eight times as large, in r²SCAN at the lower cutoff and with no new search. Some bare vacancies then gave their electrons to the band, and fell by 0.4 to 1.5 eV (30% of r²SCAN's gap or more), so the small cell can hold forms that a film wouldn't. They were all three neutral ones whose filled level lay within 0.3 eV of the conduction edge, three of 13 from there to 0.7, and seven of nine at +1 within 0.6, but none of 13 deeper forms. With electrons kept at the defect, 39 levels moved by 0.05 eV (root mean square; 4% of that gap), and 81 formation energies by 0.06, but 20 others, in which more than five atoms move over 0.5 Å, by 0.18 (15%). At the same structures, 16 r²SCAN levels differed in VASP by 0.04 eV, and 40 formation energies by 0.07 (root mean squares; 3 and 5% of the gap). From each method's conduction edge, 29 levels lay on average 0.57 eV higher in r²SCAN than in the RPA with G₀W₀'s edge, and 0.40 higher in HSE06 (19 and 14% of G₀W₀'s gap). DD-PBE0's and HISS's differed from the RPA's by 2 and 5% of it (root mean squares), though their gaps are 17% wider.", "lab_check": "We found no measured thermodynamic level or formation energy of this defect in an amorphous film, so those and their trends with composition are unchecked. In crystalline ZnO, each method makes the vacancy deep, with no stable +1 charge, as is observed. Its filled level's depth there was 32% (1.0 eV) less than its absorption peak's energy in HSE06, which misses our bar of 0.8 eV, and 9 to 11% less in DD-PBE0 and HISS. With no bar set, 53 neutral vacancies' filled levels in amorphous InGaZnO₄ were compared with the mean optical depths of states in two sorts of transistor, which were put down to vacancies only by comparison with DFT. On average HSE06's were 17 and 31% too shallow, DD-PBE0's 36 and 13% too deep, and HISS's within 15%. HSE06's gap of amorphous InGaZnO₄ is 21% under measured ones, and DD-PBE0's and HISS's are 8 to 9% over.", "cell": {"name": "cell 3", "atoms": "In60 Zn12 O102", "side_Å": 13.24, "film's_density_g/cm³": 6.63, "defects_per_cm³": "4e+20"}, "table_in_r²SCAN": {"columns": "the O that was taken out and its metals; after a plain relaxation, the O whose place is vacant, the furthest move of an atom in Å and the energy; and the energy of the lowest minimum that was found with the first O's place vacant. Energies are in eV, over the table's lowest.", "rows": ["72 In4 72 1.5 1.16 1.16", "73 In4 73 1.2 0.49 0.49", "74 In4 74 1.4 1.96 1.96", "75 In4 75 1.5 0.32 0.32", "76 In4 76 1.3 1.28 1.28", "77 In3 77 1.6 0.63 0.62", "78 In2Zn 78 0.8 0.95 0.89", "79 In4 79 0.9 1.53 1.20", "80 In3Zn 80 1.2 1.89 1.37", "81 In2Zn 85 1.7 1.49 none", "82 In3Zn 82 0.8 1.13 0.73", "83 In4 83 1.1 1.67 1.56", "84 In4 84 0.7 1.27 1.26", "85 In2Zn2 85 1.3 1.42 1.42", "86 In3 86 0.9 1.19 1.19", "87 In3 87 1.4 1.18 1.06", "88 In4 88 0.9 2.23 1.56", "89 In4 89 1.1 1.71 1.03", "90 In2Zn2 90 0.5 0.86 0.86", "91 In4 91 0.5 1.27 1.27", "92 In3Zn2 92 0.8 1.64 1.64", "93 In4 93 0.6 1.79 1.74", "94 In4 94 0.5 1.10 0.87", "95 In4 95 0.6 1.51 1.07", "96 In3 96 0.8 2.36 1.91", "97 In4 97 1.1 2.02 2.02", "98 In4 156 1.5 1.07 1.13", "99 In4 99 1.1 0.84 0.84", "100 In3Zn 100 0.8 1.56 1.56", "101 In4 101 0.9 2.06 2.06", "102 In3Zn 102 0.9 2.92 2.92", "103 InZn3 103 1.4 1.54 1.54", "104 In4 104 1.0 2.16 1.61", "105 In2Zn 105 0.9 0.26 0.00", "106 In4 106 0.6 1.47 1.47", "107 In2Zn 107 1.2 1.73 1.52", "108 In3 91 1.8 1.86 1.58", "109 In3 109 0.8 0.65 0.54", "110 In4 110 0.8 1.02 0.98", "111 In4 152 1.6 0.42 0.03", "112 In3 112 1.2 1.01 1.01", "113 In3Zn 113 0.7 1.00 0.87", "114 In3Zn 114 1.1 0.94 0.94", "115 In3 142 3.2 0.24 1.70", "116 In4 105 2.5 0.26 none", "117 In3 157 2.3 0.61 1.36", "118 In4 118 0.3 1.22 1.22", "119 In4 119 0.5 2.17 2.16", "120 InZn3 120 1.2 1.06 0.94", "121 In3Zn 121 0.7 1.71 1.69", "122 In4 122 1.2 2.04 2.00", "123 In4 123 1.3 1.38 1.35", "124 In3Zn 124 0.7 1.64 1.64", "125 In4 125 0.7 1.69 1.31", "126 In4 126 0.6 2.05 1.57", "127 In4 110 2.4 1.03 none", "128 In4 128 0.7 1.92 1.67", "129 In3 129 1.1 1.46 0.76", "130 In3Zn 130 0.9 1.01 1.01", "131 In3 131 0.7 1.01 0.88", "132 InZn3 105 3.0 0.49 none", "133 In4 133 0.5 1.28 1.28", "134 In3 105 2.1 0.26 1.16", "135 In4Zn 135 1.4 1.40 1.40", "136 In3Zn 136 1.3 1.82 1.82", "137 In2Zn 137 0.6 0.58 0.52", "138 In3Zn 75 1.9 0.32 none", "139 In3Zn 139 1.2 1.51 1.49", "140 In2Zn2 140 0.8 1.19 0.86", "141 In3 141 0.6 0.90 0.72", "142 In3 142 0.6 0.24 0.24", "143 In2Zn2 143 1.0 1.25 0.63", "144 In2Zn 144 1.1 1.09 0.67", "145 In3Zn 73 2.0 0.89 none", "146 In3 146 0.4 0.91 0.79", "147 InZn3 147 1.4 1.20 1.20", "148 In2Zn2 148 1.2 1.35 1.34", "149 In3 157 3.0 0.61 none", "150 InZn2 150 0.7 1.04 0.99", "151 In3Zn 151 0.8 2.10 1.51", "152 In4 152 0.6 0.36 0.27", "153 In4 153 1.5 1.39 0.84", "154 In3 154 0.8 2.82 1.83", "155 In4 155 1.0 1.25 0.23", "156 In4 156 1.1 1.07 0.32", "157 In4 157 0.8 0.61 0.17", "158 In4 158 0.4 2.05 2.05", "159 In3 159 1.2 0.37 0.25", "160 In4 160 1.0 0.71 0.36", "161 In4 161 1.0 2.50 2.50", "162 In3Zn 162 0.4 2.39 2.39", "163 In4 163 0.7 1.49 1.44", "164 In2Zn 164 0.7 0.84 0.84", "165 In3Zn 165 0.8 1.22 1.22", "166 In2Zn2 166 1.6 2.22 2.22", "167 In4 167 1.3 2.22 2.21", "168 In4 168 1.0 1.71 1.71", "169 In4 169 1.4 0.91 0.52", "170 In4 170 0.9 1.37 1.34", "171 In4 171 1.3 0.65 0.64", "172 In4 142 2.3 0.24 1.49", "173 In3 131 2.4 1.01 1.45"], "after_a_plain_relaxation": {"mean_eV": 1.28, "standard_deviation_eV": 0.61, "mean_by_metals_eV": {"In2Zn": "0.99 at 7 sites", "In3": "1.02 at 19 sites", "InZn3": "1.07 at 4 sites", "In4": "1.36 at 47 sites", "In2Zn2": "1.38 at 6 sites", "In3Zn": "1.50 at 16 sites"}}}, "cell's_gap_eV": {"r²SCAN": 0.94, "HSE06": 1.91, "DD-PBE0": 2.54, "HISS": 2.8, "HSE06, relaxed": 2.0}, "lowest_at_charge_+2": [{"site": "O 105 (In2Zn)", "its_metals_in_the_perfect_film_(and_how_many_O_each_has)": "Zn at 1.92 Å (4 O), In at 2.12 Å (5 O), In at 2.20 Å (6 O)", "film's_change": {"furthest_move": "In by 1.56 Å", "move_over_0.5_Å": "7 In and 12 O", "bonds_broken": "14 In–O", "bonds_made": "12 In–O and 1 Zn–O"}, "atoms_within_3.5_Å_xyz": "O 1.95 -0.27 -0.49; Zn 0.79 0.18 -1.97; In 1.60 -1.58 0.98; O -2.47 0.50 0.25; O -0.28 -2.50 0.76; In -2.23 -1.49 0.49; O -0.23 1.75 -2.44; O 0.36 -1.60 -2.64; O -1.32 -0.04 2.92; In -1.13 2.92 -0.96; In -2.23 1.63 2.13; O -2.07 -2.43 -1.42", "formation_energy_eV": {"r²SCAN": 0.92, "HSE06": 0.88, "DD-PBE0": 1.45, "HSE06, relaxed": 0.97}, "notes": ["Here or in a minimum beside it the film itself has relaxed for good, for which 0.96 eV, from the search, was added to every method's energy."]}, {"site": "O 111 (In4)", "its_metals_in_the_perfect_film_(and_how_many_O_each_has)": "In at 2.06 Å (5 O), In at 2.10 Å (6 O), In at 2.13 Å (5 O), In at 2.63 Å (6 O)", "film's_change": {"furthest_move": "In by 1.86 Å", "move_over_0.5_Å": "4 In and 11 O", "bonds_broken": "8 In–O and 1 Zn–O", "bonds_made": "10 In–O and 1 Zn–O"}, "atoms_within_3.5_Å_xyz": "O -0.71 -1.52 -0.63; In 1.90 0.47 0.95; In -0.96 1.91 -0.46; O 0.96 2.11 0.23; O -1.67 0.59 -2.10; In -0.25 -0.85 -2.67; In -2.67 -0.76 -0.73; O 2.70 -1.06 -0.08; O -2.73 1.07 0.39; O 1.31 -0.73 2.60; O -0.82 1.22 2.70; O 0.91 0.77 -3.18; In 0.04 -3.45 -0.46", "formation_energy_eV": {"r²SCAN": 0.95, "HSE06": 0.92, "DD-PBE0": 1.5, "HISS": 1.88, "HSE06, relaxed": 1.04}}, {"site": "O 111 (In4)", "its_metals_in_the_perfect_film_(and_how_many_O_each_has)": "In at 2.06 Å (5 O), In at 2.10 Å (6 O), In at 2.13 Å (5 O), In at 2.63 Å (6 O)", "film's_change": {"furthest_move": "In by 1.88 Å", "move_over_0.5_Å": "2 In and 3 O", "bonds_broken": "4 In–O", "bonds_made": "4 In–O"}, "atoms_within_3.5_Å_xyz": "O -0.64 -1.45 -0.53; In 1.58 0.37 1.14; In -0.90 1.94 -0.53; O 1.08 1.99 0.06; O -1.52 0.63 -2.20; In -0.25 -0.97 -2.62; In -2.62 -0.73 -0.75; O -2.66 1.08 0.34; O -0.71 1.21 2.64; O 2.96 -0.81 0.17; O 1.21 -0.78 2.76; O 1.44 0.20 -2.90", "formation_energy_eV": {"r²SCAN": 0.97, "HSE06": 0.9, "DD-PBE0": 1.48, "HSE06, relaxed": 1.0}}], "lowest_at_charge_0,_from_236_starts": [{"site": "O 111 (In4)", "trapped_electrons": {"of_the_highest_filled_level": "In with 3 O has 20% (and gains 0.64 e), In with 4 O has 14% (and gains 0.47 e)", "closest_of_those_metals": "In–In at 2.71 Å, against 3.22 in the perfect film"}, "film's_change": {"furthest_move": "In by 1.79 Å", "move_over_0.5_Å": "5 In, 7 O and 2 Zn", "bonds_broken": "10 In–O and 3 Zn–O", "bonds_made": "10 In–O and 1 Zn–O"}, "atoms_within_3.5_Å_xyz": "In 0.83 -0.09 0.78; O -0.58 -1.48 -0.38; In -0.66 2.05 0.05; In -2.57 -0.64 -0.70; O -1.55 0.48 -2.27; O 2.70 -0.88 0.13; In -0.24 -0.99 -2.69; O -2.67 1.19 0.31; O 1.13 -0.86 2.67; O -1.05 0.95 2.80; O 1.46 0.18 -3.03", "formation_energy_eV": {"r²SCAN": 2.51}, "notes": ["Here or in a minimum beside it the film itself has relaxed for good, for which 0.20 eV, from the search, was added to every method's energy."]}, {"site": "O 111 (In4)", "trapped_electrons": {"of_the_highest_filled_level": "In with 3 O has 20% (and gains 0.64 e), In with 4 O has 14% (and gains 0.47 e)", "closest_of_those_metals": "In–In at 2.71 Å, against 3.22 in the perfect film"}, "film's_change": {"furthest_move": "In by 1.79 Å", "move_over_0.5_Å": "5 In, 7 O and 1 Zn", "bonds_broken": "8 In–O and 3 Zn–O", "bonds_made": "10 In–O and 1 Zn–O"}, "atoms_within_3.5_Å_xyz": "In 0.79 -0.12 0.77; O -0.62 -1.51 -0.38; In -0.67 2.00 -0.07; O -1.55 0.50 -2.23; In -2.61 -0.66 -0.69; O 2.69 -0.88 0.15; In -0.28 -1.01 -2.67; O -2.68 1.18 0.31; O 1.16 -0.87 2.67; O -0.95 0.97 2.73; O 1.41 0.17 -2.99", "notes": ["Here or in a minimum beside it the film itself has relaxed for good, for which 0.20 eV, from the search, was added to every method's energy."]}], "level_(+2/0)_from_the_conduction_edge_eV": {"r²SCAN": 0.79, "HSE06": 0.65, "DD-PBE0": 0.36, "HISS": 0.32, "HSE06, relaxed": 0.6}, "methods_agree_on_its_sign": true, "notes": ["The defect was undone at 26 minima of charge +2, and gains of up to 0.96 eV were added back at 71 of all 503.", "In the search's r²SCAN a refused minimum lay 0.07 eV (6% of the long-range barrier) under the lowest site, in a film that had relaxed for good, with the gain that was then known added back. It wasn't kept, as its own or a neighbouring minimum's test found a still lower film, though it may not have taken all that gain."], "run_times": ["rough r²SCAN relaxations of a search, in our DFT code, 120 runs (173 atoms): 135 to 2,862 s each on 4 vCPUs (AMD EPYC, Intel Xeon).", "relaxations with a learned potential, and not DFT, 2 runs (173 atoms): 86 to 108 s each on one shared H100.", "anneals by molecular dynamics, and relaxations with a learned potential, and not DFT, 2 runs (173 atoms): 315 to 326 s each on one shared H100.", "r²SCAN single points at the search's sites, with the search for lower states, in our DFT code, 7 runs (173 atoms): 65 to 119 s each on one H100.", "r²SCAN relaxation and single point, in our DFT code, 9 runs (173 to 174 atoms): 179 to 646 s each on 8 vCPUs (AMD EPYC, AMD EPYC 9755, Intel Xeon).", "single points in HSE06, DD-PBE0, HISS, with the search for lower states, in our DFT code, 18 runs (173 to 174 atoms): 39 to 63 s each on one H100.", "HSE06 relaxation and single point, in our DFT code, 9 runs (173 to 174 atoms): 23 to 28 s each on one H100.", "rough r²SCAN relaxations of a search, in our DFT code (174 atoms): 53 s on 8 vCPUs (AMD EPYC).", "single points in r²SCAN, HSE06, DD-PBE0, HISS, with the search for lower states, in our DFT code (174 atoms): 148 s on one H100.", "single points in HSE06, with the search for lower states, in our DFT code (174 atoms): 44 s on one H100.", "the whole cell's rough r²SCAN force constants, by finite differences, in our DFT code, 15 runs (173 atoms): 135 to 184 s each on one H100.", "r²SCAN saddle search and single point, in our DFT code, 9 runs (173 atoms): 223 to 963 s each on 8 vCPUs (AMD EPYC, Intel Xeon).", "HSE06 saddle search and single point, in our DFT code, 8 runs (173 atoms): 33 to 40 s each on one H100.", "the molecule O₂ in each method, in our DFT code (2 atoms): 76 s on one H200."]}